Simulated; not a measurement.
{"formula": "CsCaI3", "space_group": "Pnma", "property": "infrared spectrum", "method": {"name": "r²SCAN+rVV10, from the harmonic vibrations at Γ and the Born charges, with the response to a field in r²SCAN", "program": "dft", "known_error": "In our tests of r²SCAN on 200 measured infrared and Raman lines of 41 crystals, half of the frequencies were within 1.6% and nine in ten within 7%, soft ones worst, but no intensity was compared with a measurement."}, "notes": ["By symmetry, the optical modes are 7Ag + 5B1g + 7B2g + 5B3g, seen in Raman spectra alone; 9B1u + 7B2u + 9B3u, seen in infrared spectra alone; and 8Au, seen in neither.", "Only a few kinds of bond are examined in naming a mode's motion, so it may also stretch others.", "The lines are at their harmonic, transverse frequencies. Stability away from Γ wasn't calculated. Intensities are areas, averaged over directions and for a mole of the formula as it's written. A relative one has the largest as 100, and is null where symmetry forbids the line. Brackets give the direction of the field that is absorbed. Only the main shares of the kinetic energy are given.", "The values leave out spin–orbit coupling.", "The remaining notes are on the crystal's structure and ground state.", "The gap of a halide in r²SCAN+rVV10 is typically 25 to 35% too narrow, by our tests.", "With spin–orbit coupling a gap in r²SCAN+rVV10 is usually too narrow, so it needn't be nearer the real one than the gap without."], "caution": "Some of these results are doubtful; see the notes after them.", "structure": {"cell": {"a": 8.679, "b": 12.232, "c": 8.396}, "sites": [["Cs", "4c", 0.0621, 0.25, 0.4795], ["Ca", "4a", 0, 0, 0], ["I", "4c", 0.5009, 0.25, 0.5619], ["I", "8d", 0.2012, 0.5307, 0.6986]], "relaxed_in": "r²SCAN+rVV10", "starting_structure": "a calculated one from the Materials Cloud three-dimensional crystals database, as copied in the data set Massive Atomic Diversity"}, "values": {"infrared_active_lines": 25, "strongest_line_cm-1": 169, "its_intensity_km_per_mol": 178, "total_intensity_km_per_mol": 615, "highest_polar_longitudinal_frequency_cm-1": 204, "lines": [{"frequency_cm-1": 25, "symmetry": "Ag", "relative_intensity": null, "raman_active": true, "kinetic_energy": "Cs 51%, I 49%"}, {"frequency_cm-1": 27, "symmetry": "Ag", "relative_intensity": null, "raman_active": true, "kinetic_energy": "I 95%"}, {"frequency_cm-1": 28, "symmetry": "Au", "relative_intensity": null, "raman_active": false, "kinetic_energy": "I 72%, Cs 22%"}, {"frequency_cm-1": 29, "symmetry": "B2g", "relative_intensity": null, "raman_active": true, "kinetic_energy": "I 79%, Cs 21%"}, {"frequency_cm-1": 29, "symmetry": "B1u (∥ c)", "relative_intensity": 0, "raman_active": false, "kinetic_energy": "I 59%, Cs 40%"}, {"frequency_cm-1": 31, "symmetry": "B1g", "relative_intensity": null, "raman_active": true, "kinetic_energy": "I 89%"}, {"frequency_cm-1": 33, "symmetry": "B3u (∥ a)", "relative_intensity": 0, "raman_active": false, "kinetic_energy": "Cs 60%, I 39%"}, {"frequency_cm-1": 33, "symmetry": "B2g", "relative_intensity": null, "raman_active": true, "kinetic_energy": "I 50%, Cs 50%"}, {"frequency_cm-1": 35, "symmetry": "B2u (∥ b)", "relative_intensity": 0, "raman_active": false, "kinetic_energy": "I 88%"}, {"frequency_cm-1": 35, "symmetry": "Au", "relative_intensity": null, "raman_active": false, "kinetic_energy": "I 73%, Cs 26%"}, {"frequency_cm-1": 39, "symmetry": "Ag", "relative_intensity": null, "raman_active": true, "kinetic_energy": "Cs 55%, I 45%"}, {"frequency_cm-1": 40, "symmetry": "B1u (∥ c)", "relative_intensity": 0, "raman_active": false, "kinetic_energy": "I 94%"}, {"frequency_cm-1": 42, "symmetry": "B2g", "relative_intensity": null, "raman_active": true, "kinetic_energy": "Cs 60%, I 40%"}, {"frequency_cm-1": 42, "symmetry": "B3g", "relative_intensity": null, "raman_active": true, "kinetic_energy": "Cs 67%, I 33%"}, {"frequency_cm-1": 42, "symmetry": "Ag", "relative_intensity": null, "raman_active": true, "kinetic_energy": "I 81%, Cs 19%"}, {"frequency_cm-1": 43, "symmetry": "B1u (∥ c)", "relative_intensity": 3, "raman_active": false, "kinetic_energy": "Cs 52%, I 44%"}, {"frequency_cm-1": 45, "symmetry": "B1g", "relative_intensity": null, "raman_active": true, "kinetic_energy": "I 74%, Cs 26%"}, {"frequency_cm-1": 45, "symmetry": "B3u (∥ a)", "relative_intensity": 0, "raman_active": false, "kinetic_energy": "I 90%"}, {"frequency_cm-1": 46, "symmetry": "B3u (∥ a)", "relative_intensity": 0, "raman_active": false, "kinetic_energy": "I 87%"}, {"frequency_cm-1": 48, "symmetry": "B3g", "relative_intensity": null, "raman_active": true, "kinetic_energy": "I 93%"}, {"frequency_cm-1": 50, "symmetry": "B2u (∥ b)", "relative_intensity": 0, "raman_active": false, "kinetic_energy": "Cs 44%, I 41%, Ca 15%"}, {"frequency_cm-1": 51, "symmetry": "B3u (∥ a)", "relative_intensity": 0, "raman_active": false, "kinetic_energy": "I 57%, Cs 32%"}, {"frequency_cm-1": 52, "symmetry": "Au", "relative_intensity": null, "raman_active": false, "kinetic_energy": "I 69%, Ca 17%"}, {"frequency_cm-1": 52, "symmetry": "B2g", "relative_intensity": null, "raman_active": true, "kinetic_energy": "I 71%, Cs 29%"}, {"frequency_cm-1": 53, "symmetry": "Au", "relative_intensity": null, "raman_active": false, "kinetic_energy": "I 72%, Ca 23%"}, {"frequency_cm-1": 54, "symmetry": "B1u (∥ c)", "relative_intensity": 0, "raman_active": false, "kinetic_energy": "I 86%"}, {"frequency_cm-1": 57, "symmetry": "B1u (∥ c)", "relative_intensity": 5, "raman_active": false, "kinetic_energy": "I 72%, Cs 19%"}, {"frequency_cm-1": 58, "symmetry": "B2u (∥ b)", "relative_intensity": 2, "raman_active": false, "kinetic_energy": "I 83%, Ca 17%"}, {"frequency_cm-1": 59, "symmetry": "B3u (∥ a)", "relative_intensity": 2, "raman_active": false, "kinetic_energy": "I 76%, Cs 17%"}, {"frequency_cm-1": 60, "symmetry": "Ag", "relative_intensity": null, "raman_active": true, "kinetic_energy": "I 71%, Cs 29%"}, {"frequency_cm-1": 60, "symmetry": "B2g", "relative_intensity": null, "raman_active": true, "kinetic_energy": "I 95%"}, {"frequency_cm-1": 64, "symmetry": "B1g", "relative_intensity": null, "raman_active": true, "kinetic_energy": "Cs 61%, I 39%"}, {"frequency_cm-1": 65, "symmetry": "Au", "relative_intensity": null, "raman_active": false, "kinetic_energy": "I 61%, Cs 33%"}, {"frequency_cm-1": 66, "symmetry": "B2u (∥ b)", "relative_intensity": 15, "raman_active": false, "kinetic_energy": "I 65%, Cs 29%"}, {"frequency_cm-1": 68, "symmetry": "B3g", "relative_intensity": null, "raman_active": true, "kinetic_energy": "I 74%, Cs 26%"}, {"frequency_cm-1": 68, "symmetry": "B3u (∥ a)", "relative_intensity": 12, "raman_active": false, "kinetic_energy": "I 53%, Cs 45%"}, {"frequency_cm-1": 68, "symmetry": "Ag", "relative_intensity": null, "raman_active": true, "kinetic_energy": "I 59%, Cs 41%"}, {"frequency_cm-1": 69, "symmetry": "B1u (∥ c)", "relative_intensity": 8, "raman_active": false, "kinetic_energy": "I 49%, Cs 48%"}, {"frequency_cm-1": 72, "symmetry": "B2g", "relative_intensity": null, "raman_active": true, "kinetic_energy": "I 65%, Cs 35%"}, {"frequency_cm-1": 92, "symmetry": "B3g", "relative_intensity": null, "raman_active": true, "kinetic_energy": "I 100%"}, {"frequency_cm-1": 92, "symmetry": "B1g", "relative_intensity": null, "raman_active": true, "kinetic_energy": "I 100%"}, {"frequency_cm-1": 93, "symmetry": "Ag", "relative_intensity": null, "raman_active": true, "kinetic_energy": "I 100%"}, {"frequency_cm-1": 110, "symmetry": "B1g", "relative_intensity": null, "raman_active": true, "kinetic_energy": "I 97%"}, {"frequency_cm-1": 114, "symmetry": "B2g", "relative_intensity": null, "raman_active": true, "kinetic_energy": "I 100%"}, {"frequency_cm-1": 119, "symmetry": "B3g", "relative_intensity": null, "raman_active": true, "kinetic_energy": "I 100%"}, {"frequency_cm-1": 167, "symmetry": "Au", "relative_intensity": null, "raman_active": false, "kinetic_energy": "Ca 74%, I 26%", "motion": "stretches Ca–I"}, {"frequency_cm-1": 167, "symmetry": "B1u (∥ c)", "relative_intensity": 84, "raman_active": false, "kinetic_energy": "Ca 74%, I 26%", "motion": "stretches Ca–I"}, {"frequency_cm-1": 167, "symmetry": "B2u (∥ b)", "relative_intensity": 81, "raman_active": false, "kinetic_energy": "Ca 74%, I 26%", "motion": "stretches Ca–I"}, {"frequency_cm-1": 169, "symmetry": "B3u (∥ a)", "relative_intensity": 100, "raman_active": false, "kinetic_energy": "Ca 74%, I 26%", "motion": "stretches Ca–I"}, {"frequency_cm-1": 169, "symmetry": "Au", "relative_intensity": null, "raman_active": false, "kinetic_energy": "Ca 75%, I 25%", "motion": "stretches Ca–I"}, {"frequency_cm-1": 170, "symmetry": "B2u (∥ b)", "relative_intensity": 14, "raman_active": false, "kinetic_energy": "Ca 74%, I 26%", "motion": "stretches Ca–I"}, {"frequency_cm-1": 182, "symmetry": "B3u (∥ a)", "relative_intensity": 0, "raman_active": false, "kinetic_energy": "Ca 98%", "motion": "stretches Ca–I"}, {"frequency_cm-1": 184, "symmetry": "B2u (∥ b)", "relative_intensity": 4, "raman_active": false, "kinetic_energy": "Ca 99%", "motion": "stretches Ca–I"}, {"frequency_cm-1": 185, "symmetry": "B1u (∥ c)", "relative_intensity": 0, "raman_active": false, "kinetic_energy": "Ca 99%", "motion": "stretches Ca–I"}, {"frequency_cm-1": 185, "symmetry": "B1u (∥ c)", "relative_intensity": 9, "raman_active": false, "kinetic_energy": "Ca 98%", "motion": "stretches Ca–I"}, {"frequency_cm-1": 187, "symmetry": "B3u (∥ a)", "relative_intensity": 0, "raman_active": false, "kinetic_energy": "Ca 98%", "motion": "stretches Ca–I"}, {"frequency_cm-1": 187, "symmetry": "Au", "relative_intensity": null, "raman_active": false, "kinetic_energy": "Ca 99%", "motion": "stretches Ca–I"}]}, "ground_state": {"method": "r²SCAN+rVV10", "program": "dft", "energy_above_hull_meV_per_atom": 15, "magnetic_order": "none"}, "notes_on_the_results": {"notes": ["The second strongest line, at 167 cm⁻¹, is 84% as strong as the strongest, so a small error could make them change places.", "The Born charges, as means over directions and each element's atoms, are 1.29 for Cs, 2.48 for Ca and −1.26 for I. A line's dipole needn't follow from the mean Born charges, since their principal values run from −2.04 to −0.81 for I.", "The remaining notes are on the crystal's structure and ground state.", "The crystal lies 15 meV per atom above another structure of this formula, one from the Materials Project in space group Pnma too but with its atoms arranged differently.", "The ground state's band edges weren't searched for again with spin–orbit coupling, so its gap with that may be too wide."]}, "run_times": {"this_property": ["r²SCAN+rVV10 finite-difference Γ-point phonons with their ground state (20 atoms, 18 k-points): 5.4 min on 16 vCPUs (Intel Xeon).", "r²SCAN DFPT permittivity and Born charges with their ground state (20 atoms, 18 k-points, further k-points of its own for the field's response): 35 s on 16 vCPUs (AMD EPYC).", "Together these used 96 vCPU-minutes."]}}